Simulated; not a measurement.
{"formula": "Ag3Sc3HfSe8", "space_group": "R-3m", "property": "electric field gradients and quadrupole couplings", "method": {"name": "r²SCAN", "program": "dft", "known_error": "In our tests on 74 crystals, 83 quadrupole couplings of various elements lay typically 10% from the measured ones, and within 25% four times in five, though small ones can be far off."}, "notes": ["The gradients are for atoms at rest. Vzz is the tensor's principal value of largest size. A coupling is the size of eQVzz/h, for the isotope's tabulated quadrupole moment Q (Stone, IAEA, INDC(NDS)-0833, 2021). A site's number counts its element's sites in the structure's order.", "Spin–orbit coupling is left out, which can move the gradients at and beside Hf. In our tests it moved some heavy elements' by next to nothing, and Bi's in Bi₂Se₃ by over half.", "The remaining notes are on the crystal's structure and ground state.", "r²SCAN puts Cu's and Ag's filled d levels too high, so such a compound's gap is typically 0.6 to 1.1 eV too narrow, and can close.", "With spin–orbit coupling a gap in r²SCAN is usually too narrow, so it needn't be nearer the real one than the gap without."], "values": {"sites": {"Ag": {"Vzz_1e21_V_per_m2": -1.57, "asymmetry": 0.32}, "Sc": {"Vzz_1e21_V_per_m2": 0.057, "asymmetry": 0.52, "Vzz_axis": "at 42° to its shortest bond (to Se)", "isotope": "45Sc", "quadrupole_coupling_size_MHz": 0.302, "highest_NQR_line_MHz": 0.063}, "Hf": {"Vzz_1e21_V_per_m2": -0.111, "asymmetry": 0.0, "isotope": "177Hf", "quadrupole_coupling_size_MHz": 9.04, "highest_NQR_line_MHz": 1.94}, "Se1": {"Vzz_1e21_V_per_m2": 2.13, "asymmetry": 0.0}, "Se2": {"Vzz_1e21_V_per_m2": -3.61, "asymmetry": 0.59}}}, "structure": {"cell": {"a": 7.788, "c": 19.949}, "sites": [["Ag", "9d", 0.5, 0, 0.5], ["Sc", "9e", 0.5, 0, 0], ["Hf", "3a", 0, 0, 0], ["Se", "6c", 0, 0, 0.2566], ["Se", "18h", 0.1651, 0.8349, 0.076]], "relaxed_in": "r²SCAN", "starting_structure": "a calculated one from the Alexandria database"}, "ground_state": {"method": "r²SCAN", "program": "dft", "energy_above_hull_meV_per_atom": 33, "magnetic_order": "none"}, "run_times": {"this_property": ["r²SCAN single point with electric field gradients (15 atoms, 5×5×5 k-mesh): 21 s on 4 vCPUs (AMD EPYC)."]}}